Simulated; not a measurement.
{"formula": "Bi2Te2Se", "space_group": "R-3m", "property": "electric field gradients and quadrupole couplings", "method": {"name": "r²SCAN+rVV10", "program": "dft", "known_error": "In our tests on 74 crystals, 83 quadrupole couplings of various elements lay typically 10% from the measured ones, and within 25% four times in five, though small ones can be far off."}, "notes": ["The gradients are for atoms at rest. Vzz is the tensor's principal value of largest size. A coupling is the size of eQVzz/h, for the isotope's tabulated quadrupole moment Q (Stone, IAEA, INDC(NDS)-0833, 2021, and for Bi arXiv:2503.19488). The gradients are calculated with harder PAW data than usual, which can change the gradients at elements other than Bi by about a tenth.", "Spin–orbit coupling is left out, which can move the gradients at and beside Bi and Te. In our tests it moved some heavy elements' by next to nothing, and Bi's in Bi₂Se₃ by over half.", "The remaining notes are on the crystal's structure and ground state.", "The ground state's two gaps alone don't show whether spin–orbit coupling has inverted the bands.", "Without spin–orbit coupling, the gap in r²SCAN+rVV10 of a compound of Pb, Bi or Po can be far wider than the real one, as it is in PbTe and Bi₂Te₃.", "With spin–orbit coupling a gap in r²SCAN+rVV10 is usually too narrow, unless the bands are inverted, so it needn't be nearer the real one than the gap without."], "values": {"sites": {"Bi": {"Vzz_1e21_V_per_m2": 1.09, "asymmetry": 0.0, "Vzz_axis": "along c", "isotope": "209Bi", "quadrupole_coupling_size_MHz": 11.1, "highest_NQR_line_MHz": 1.85}, "Te": {"Vzz_1e21_V_per_m2": -2.21, "asymmetry": 0.0}, "Se": {"Vzz_1e21_V_per_m2": 3.16, "asymmetry": 0.0}}}, "structure": {"cell": {"a": 4.302, "c": 30.935}, "sites": [["Bi", "6c", 0, 0, 0.3931], ["Te", "6c", 0, 0, 0.2168], ["Se", "3a", 0, 0, 0]], "relaxed_in": "r²SCAN+rVV10", "starting_structure": "a calculated one from the Materials Project"}, "ground_state": {"method": "r²SCAN+rVV10", "program": "dft", "energy_above_hull_meV_per_atom": 0, "magnetic_order": "none"}, "notes_on_the_results": {"notes": ["By Löwdin's projections, Bi's p orbital along the axis of Vzz holds 0.84 electrons, and the two across it 0.84 each on average. These counts move charge from anions to cations, so they compare only between sites with like neighbours, and to about 0.03 electron. So small an imbalance says little about the gradient."]}, "run_times": {"this_property": ["r²SCAN+rVV10 single point with electric field gradients (5 atoms, 338 k-points, 800 eV cutoff): 48 s on 4 vCPUs (Intel Xeon).", "r²SCAN+rVV10 single point (5 atoms, 338 k-points): 10 s on 4 vCPUs (AMD EPYC).", "Together these used 3.9 vCPU-minutes."]}}